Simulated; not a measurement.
{"formula": "Na4BaCl6", "space_group": "Cmcm", "property": "lattice thermal conductivity", "of": {"temperature_K": 300}, "method": {"name": "the phonons' Boltzmann equation with three-phonon, four-phonon and isotope scattering, and wave-like tunnelling between branches, on forces from r²SCAN+rVV10", "program": "The DFT code, phono3py 4.13 and FourPhonon 1.3, with our own scripts for the force constants", "known_error": "In our test of r²SCAN near 300 K on 7 crystals with such strongly damped phonons, it was typically a factor of 1.4 from the measured value, and mostly too low."}, "notes": ["The crystal is taken as perfectly ordered, and any mixing of its elements on one kind of site, as in a solid solution, would usually lower the conductivity, and greatly if their masses differ widely.", "The conductivity is a mean over directions, for the perfect lattice as it is at 0 K, whether or not that survives to this temperature.", "The force constants were fitted to the forces in 64 randomly displaced supercells, with Born charges found by perturbation theory with r²SCAN.", "The strongest bonds set the cubic forces' share, which says little of a loosely held atom.", "The carriers' medians are weighted by the heat that each mode carries, and that of the free path needn't be the product of the other two. These medians follow whichever modes still carry the heat, so more scattering can raise them.", "Branches are counted from the lowest at each wavevector.", "The phonons' mesh has 234 wavevectors, and a listed mode's share of the heat is that of all its equivalent wavevectors together. The modes nearest Γ also stand for the longer waves that the mesh misses, so their shares, and those of the lowest frequencies, depend on the mesh. The four-phonon rates are sampled at random, so the lifetime and share of a mode that is scattered mostly that way can be far off.", "Tunnelling between branches is in the conductivity, and is left out of the shares of the heat and of the medians.", "An element's sites are numbered in the order in which the structure lists them.", "Wavevectors q are in the reciprocal axes of the conventional cell.", "The remaining notes are on the crystal's structure and ground state.", "The gap of a halide in r²SCAN+rVV10 is typically 25 to 35% too narrow, by our tests."], "caution": "Some of these results are doubtful; see the notes after them.", "structure": {"cell": {"a": 4.11, "b": 12.908, "c": 19.952}, "sites": [["Na", "8f", 0, 0.0937, 0.1232], ["Na", "8f", 0, 0.3612, 0.0385], ["Ba", "4c", 0, 0.8391, 0.25], ["Cl", "4a", 0, 0, 0], ["Cl", "4c", 0, 0.166, 0.25], ["Cl", "8f", 0, 0.2685, 0.5881], ["Cl", "8f", 0, 0.4541, 0.1598]], "relaxed_in": "r²SCAN+rVV10", "starting_structure": "a calculated one from the Alexandria database"}, "values": {"conductivity_W_per_m_K": 1.2, "conductivity_by_axis_W_per_m_K": {"a": 1.7, "b": 0.95, "c": 1.0}, "isotopically_pure_conductivity_W_per_m_K": 1.2, "conductivity_in_100_nm_grains_W_per_m_K": 1.1, "conductivity_by_axis_within_one_100_nm_grain_W_per_m_K": {"a": 1.5, "b": 0.85, "c": 0.9}, "frequency_below_which_heat_is_carried_in_100_nm_grains_cm-1": {"50%": 67, "90%": 145}, "percent_of_heat_by_the_lowest_three_branches_in_100_nm_grains": 31, "lattice_thermal_diffusivity_mm2_per_s": 0.73, "isochoric_heat_capacity_MJ_per_m3_K": 1.65, "heat_carriers": {"median_free_path_nm": 4.9, "median_speed_km_per_s": 1.8, "median_lifetime_ps": 3.2, "percent_of_heat_capacity_that_carries_half_the_heat": 2.2}, "frequency_below_which_heat_is_carried_cm-1": {"50%": 56, "90%": 141}, "percent_of_heat_by_frequency_cm-1": {"0 to 20": 7, "20 to 40": 34, "40 to 60": 11, "60 to 80": 12, "80 to 100": 13, "100 to 120": 8, "120 to 140": 5, "140 to 160": 4, "160 to 180": 2, "over 180": 5}, "percent_of_heat_by_branch": {"1": 16, "2": 10, "3": 12, "4": 3, "5": 9, "6": 5, "7 to 66": 45}, "modes_that_carry_the_most_heat": [{"branch": 3, "at": "q = (1/13, 0, 0)", "equivalent_wavevectors": 2, "frequency_cm-1": 27, "speed_km_per_s": 4.2, "lifetime_ps": 17, "percent_of_heat": 3.8}, {"branch": 1, "at": "q = (1/13, 1/3, 0)", "equivalent_wavevectors": 4, "frequency_cm-1": 21, "speed_km_per_s": 1.9, "lifetime_ps": 34, "percent_of_heat": 3.5}, {"branch": 5, "at": "q = (1/13, 0, 1/3)", "equivalent_wavevectors": 4, "frequency_cm-1": 35, "speed_km_per_s": 3.9, "lifetime_ps": 8.0, "percent_of_heat": 2.8}, {"branch": 3, "at": "q = (0, 0, 1/3)", "equivalent_wavevectors": 2, "frequency_cm-1": 23, "speed_km_per_s": 3.8, "lifetime_ps": 16, "percent_of_heat": 2.7}, {"branch": 1, "at": "q = (1/13, 1/3, 1/3)", "equivalent_wavevectors": 8, "frequency_cm-1": 23, "speed_km_per_s": 1.7, "lifetime_ps": 16, "percent_of_heat": 2.3}, {"branch": 3, "at": "q = (0, 1/3, 0)", "equivalent_wavevectors": 2, "frequency_cm-1": 29, "speed_km_per_s": 2.9, "lifetime_ps": 13, "percent_of_heat": 2.2}, {"branch": 2, "at": "q = (0, 0, 1/3)", "equivalent_wavevectors": 2, "frequency_cm-1": 14, "speed_km_per_s": 2.4, "lifetime_ps": 25, "percent_of_heat": 1.7}, {"branch": 1, "at": "q = (1/13, 0, 1/3)", "equivalent_wavevectors": 4, "frequency_cm-1": 20, "speed_km_per_s": 2.3, "lifetime_ps": 13, "percent_of_heat": 1.6}], "heat_capacity_weighted_anharmonic_linewidth_percent_of_frequency": 4.6, "that_linewidth_without_four_phonon_scattering_percent": 2.8, "cubic_forces_at_classical_thermal_displacements_percent_of_harmonic": 27, "four_phonon_percent_of_heat_carrying_phonons_scattering": 18, "tunnelling_percent_of_conductivity": 29}, "ground_state": {"method": "r²SCAN+rVV10", "program": "dft", "energy_above_hull_meV_per_atom": 28, "magnetic_order": "none"}, "notes_on_the_results": {"notes": ["The conductivity would be 19% higher without four-phonon scattering, and 1% lower in the relaxation-time approximation.", "Our own correction for the longest sound waves, which phono3py's mesh samples poorly, gives 8% of the conductivity.", "The grains' walls are taken to scatter every phonon. The conductivity in grains includes 0.35 W/(m K) of tunnelling, which was calculated again with the walls' scattering added to the modes' widths. The values by axis within one grain include tunnelling.", "Tunnelling isn't calculated again for the mean values without four-phonon scattering and with one isotope of each element, but is held at 0.35 W/(m K).", "By the fitted force constants, the lowest optical mode at Γ is 35 cm⁻¹, moving the atoms mostly along b, with 61% of its kinetic energy on Cl (29% on Cl3 and 16% on Cl4), 29% on Na (20% on Na2) and 10% on Ba; and the lowest mode of the waves that double the cell, at q = (0, 0, 1/2), is 20 cm⁻¹, moving the atoms mostly along b, with 48% of its kinetic energy on Cl (16% on Cl4 and 16% on Cl3), 32% on Ba and 20% on Na (10% on Na2 and 10% on Na1). Under 40 cm⁻¹ the fit can be off by tens of cm⁻¹, and can hide a weak instability. A mode can be low because its atoms are heavy, so these shares needn't show which atom is held most loosely.", "At 300 K its phonons are strongly damped. Heat then also shifts their frequencies, which is left out, and can change the value by a third or more.", "A separate calculation of its harmonic spectrum, by frozen waves, found no imaginary mode at its own wavevectors."]}, "run_times": {"this_property": ["Drawing of randomly displaced supercells: 2 s on 4 vCPUs (AMD EPYC).", "r²SCAN+rVV10 single point, 68 runs: from 8 s (66 atoms, 3 k-points) to 35 s (110 atoms, 3 k-points) on 16 vCPUs (Intel Xeon), summing to 18 min.", "r²SCAN DFPT permittivity and Born charges with their ground state (22 atoms, 24 k-points, further k-points of its own for the field's response): 23 s on 16 vCPUs (Intel Xeon).", "phono3py and FourPhonon, phonon Boltzmann transport with three-phonon scattering and randomly sampled four-phonon processes, after a fit of force constants to given forces (22 atoms, 234 three-phonon q-points): 5.8 min on 16 vCPUs (Intel Xeon).", "Together these used 6.5 vCPU-hours."]}}